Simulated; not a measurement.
{"formula": "Sr3BiAs", "space_group": "P2_1/c", "property": "electric field gradients and quadrupole couplings", "method": {"name": "r²SCAN+rVV10", "program": "dft", "known_error": "In our tests on 74 crystals, 83 quadrupole couplings of various elements lay typically 10% from the measured ones, and within 25% four times in five, though small ones can be far off."}, "notes": ["The gradients are for atoms at rest. Vzz is the tensor's principal value of largest size. A coupling is the size of eQVzz/h, for the isotope's tabulated quadrupole moment Q (Stone, IAEA, INDC(NDS)-0833, 2021, and for Bi arXiv:2503.19488). A site's number counts its element's sites in the structure's order. The gradients are calculated with harder PAW data than usual, which can change the gradients at elements other than Bi by about a tenth.", "Spin–orbit coupling is left out, which can move the gradients at and beside Bi. In our tests it moved some heavy elements' by next to nothing, and Bi's in Bi₂Se₃ by over half.", "The remaining notes are on the crystal's structure and ground state.", "With spin–orbit coupling a gap in r²SCAN+rVV10 is usually too narrow, so it needn't be nearer the real one than the gap without."], "caution": "Some of these results are doubtful; see the notes after them.", "structure": {"cell": {"a": 9.37, "b": 8.624, "c": 9.005, "beta": 99.28}, "sites": [["Sr", "4e", 0.0515, 0.0045, 0.2193], ["Sr", "4e", 0.2635, 0.1132, 0.5824], ["Sr", "4e", 0.3693, 0.7042, 0.4805], ["Bi", "4e", 0.4118, 0.0652, 0.2637], ["As", "4e", 0.059, 0.7172, 0.012]], "relaxed_in": "r²SCAN+rVV10", "starting_structure": "a calculated one from the Alexandria database"}, "values": {"sites": {"Sr1": {"Vzz_1e21_V_per_m2": 8.21, "asymmetry": 0.25, "isotope": "87Sr", "quadrupole_coupling_size_MHz": 60.5, "highest_NQR_line_MHz": 10.0}, "Sr2": {"Vzz_1e21_V_per_m2": 7.38, "asymmetry": 0.53, "isotope": "87Sr", "quadrupole_coupling_size_MHz": 54.4, "highest_NQR_line_MHz": 8.86}, "Sr3": {"Vzz_1e21_V_per_m2": -4.94, "asymmetry": 0.89, "isotope": "87Sr", "quadrupole_coupling_size_MHz": 36.4, "highest_NQR_line_MHz": 5.66}, "Bi": {"Vzz_1e21_V_per_m2": -7.78, "asymmetry": 0.68, "Vzz_axis": "at 40° to its shortest bond (to Sr)", "isotope": "209Bi", "quadrupole_coupling_size_MHz": 79.4, "highest_NQR_line_MHz": 12.7}, "As": {"Vzz_1e21_V_per_m2": 5.17, "asymmetry": 0.81, "isotope": "75As", "quadrupole_coupling_size_MHz": 38.9, "highest_NQR_line_MHz": 21.5}}}, "ground_state": {"method": "r²SCAN+rVV10", "program": "dft", "energy_above_hull_meV_per_atom": 37, "magnetic_order": "none"}, "notes_on_the_results": {"notes": ["By Löwdin's projections, Bi's p orbital along the axis of Vzz holds 1.34 electrons, and the two across it 1.33 each on average. These counts move charge from anions to cations, so they compare only between sites with like neighbours, and to about 0.03 electron. In our tests an imbalance of under 0.2 electron followed the gradient poorly.", "Where the asymmetry is near 1, Vzz's sign and axis say little.", "The remaining notes are on the crystal's structure and ground state.", "The crystal lies 37 meV per atom above another structure of this formula, one built by analogy with a form of Ca₃BiAs, in space group Pmmn.", "Spin–orbit coupling narrows the gap in r²SCAN+rVV10 little, if at all. In our tests on such compounds of Pb, Bi or Po, that gap was typically 20 to 30% narrower than HSE06's, which may itself be too wide."]}, "run_times": {"this_property": ["r²SCAN+rVV10 single point with electric field gradients (20 atoms, 60 k-points, 800 eV cutoff): 44 s on 16 vCPUs (AMD EPYC).", "r²SCAN+rVV10 single point (20 atoms, 60 k-points): 30 s on 16 vCPUs (AMD EPYC).", "Together these used 20 vCPU-minutes."]}}